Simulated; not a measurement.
{"formula": "MnZn5", "space_group": "P4/mmm", "property": "magnetocrystalline anisotropy and orbital moments", "method": {"name": "r²SCAN with spin–orbit coupling, in the projected form, by second variation, summed by tetrahedra", "program": "dft", "known_error": "On 20 ferromagnetic metals in our tests, given their measured structures and orders, it had the measured easy direction for 16 and the anisotropy constant within a factor of two for 10, but another order can reverse its sign. r²SCAN has no unique form for spins that can tilt. On 60 random magnets with small cells, in the DFT code but with smearing, older PAW data and coarser k-meshes, the spin–orbit part in its multicollinear form, which we trust less, differed from the projected form's by a median of 21%, and had the other sign for 6. In the projected form, second variation came within 10% of self-consistent runs for 56 of the 58 of those that had both."}, "notes": ["The anisotropy field is 2K/M, the magnetic hardness is √(K/μ₀M²), and the bound on the energy product is for a coercivity as large as that field.", "The anisotropy is for 0 K, and includes the dipolar energy. We haven't tested the orbital moments against measurements.", "An element's sites are numbered as they come in the structure.", "The remaining notes are on the crystal's structure and ground state.", "r²SCAN can give a metal moments that are too large, or that the real one lacks, and can choose the wrong order."], "caution": "The crystal's structure or ground state is in some doubt; see the notes after the results.", "values": {"anisotropy_constant_MJ_per_m3": 0.026, "anisotropy_energy_meV_per_magnetic_atom": 0.014, "easy_axis": "c", "direction_is_clear_of_the_k_point_error": true, "anisotropy_field_T": 0.14, "magnetic_hardness_parameter": 0.38, "bound_on_the_energy_product_kJ_per_m3": 36, "spin_magnetisation_T": 0.47, "orbital_moments_μB": {"spins along c": {"Mn": 0.011}, "spins along a": {"Mn": 0.007}}}, "structure": {"cell": {"a": 2.758, "c": 11.069}, "sites": [["Mn", "1a", 0, 0, 0], ["Zn", "1d", 0.5, 0.5, 0.5], ["Zn", "2g", 0, 0, 0.3329], ["Zn", "2h", 0.5, 0.5, 0.1657]], "relaxed_in": "r²SCAN", "starting_structure": "a calculated one from the Alexandria database"}, "ground_state": {"method": "r²SCAN", "program": "dft", "energy_above_hull_meV_per_atom": 46, "magnetic_order": "ferromagnetic"}, "notes_on_the_results": {"notes": ["Spin–orbit coupling is added to the collinear state by second variation. In r²SCAN the spin moments within atomic spheres are Mn 3.52, Zn3 −0.06 μB.", "The easy axis is c. Spins at right angles to it, along a, cost 0.0135 meV per magnetic atom more, so K = 0.0257 MJ/m³, to within about 0.0064 from the k-points and how they are summed.", "In meV per magnetic atom, the energy along a less that along c is made of +0.178 from spin–orbit coupling in second variation with smearing, +0.001 from removing the smearing and −0.166 from the dipolar fields between the atoms (without a sample's shape). Half the change in each element's spin–orbit energy is Mn +0.158, Zn +0.019. That splits what two elements cause together equally between them, and would add up to the first part if second order were exact.", "Orbital moments are means over a site's atoms, projected on orthogonalised (Löwdin) atomic orbitals, in second variation, and positive where parallel to the atom's spin.", "The dipolar part is summed over the spin density of the run without spin–orbit coupling. It leaves out each atom's field on itself, taking an atom to be all the points that lie nearest to it. With touching spheres as the atoms, it would be −0.164 meV per magnetic atom, in place of −0.166.", "In its projected form, r²SCAN sees the spin density only along the direction that is being tested, so a tilt of the spins away from that direction has no exchange field.", "The finest k-mesh has 5,184 points. The directions' energies are summed on it by tetrahedra, which have no smearing but converge more slowly with the k-mesh. The density, the spin and orbital moments and the elements' shares have a Gaussian smearing of 0.1 eV. The PAW data and the cutoff, of 528 eV, are the defaults of the DFT code.", "The remaining notes are on the crystal's structure and ground state.", "Another structure of this formula, one from Alexandria in space group Cmmm, lies 35 meV per atom below the crystal."]}, "run_times": {"this_property": ["r²SCAN single point (6 atoms, 648 k-points, spin-polarised): 29 s on 4 vCPUs (Intel Xeon).", "NumPy and SciPy, dipolar sum over the spin density: 5 s on 4 vCPUs (Intel Xeon).", "r²SCAN single point with force-theorem magnetic anisotropy, continued from the converged state (6 atoms, 648 k-points, 5,184-point k-mesh for the non-self-consistent bands, spin-polarised): 3.1 min on 4 vCPUs (Intel Xeon).", "Together these used 15 vCPU-minutes."]}}